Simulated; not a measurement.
{"formula": "Na2MgGaF7", "space_group": "Imma", "property": "lattice thermal conductivity", "of": {"temperature_K": 300}, "method": {"name": "harmonic phonons by finite displacements in r²SCAN", "program": "Our DFT code for the forces and phonopy 4.13 for the interpolation, with our own scripts for the force constants and sums", "known_error": "In our tests of r²SCAN, 11 of 136 crystals with a measured structure had an imaginary mode, and in 7 crystals whose lowest mode was at 20i to 73i cm⁻¹, VASP's lay within 9 cm⁻¹ of it."}, "notes": ["Wavevectors q are in the reciprocal axes of the conventional cell. After ≡ comes the shortest equivalent one.", "The remaining notes are on the crystal's structure and ground state.", "The gap of a halide in r²SCAN is typically 25 to 35% too narrow, by our tests."], "structure": {"cell": {"a": 7.115, "b": 10.151, "c": 7.388}, "sites": [["Na", "4a", 0, 0, 0], ["Na", "4c", 0.25, 0.25, 0.25], ["Mg", "4d", 0.25, 0.25, 0.75], ["Ga", "4b", 0, 0, 0.5], ["F", "4e", 0, 0.25, 0.8503], ["F", "8h", 0, 0.0899, 0.272], ["F", "16j", 0.1952, 0.1153, 0.5663]], "relaxed_in": "r²SCAN", "starting_structure": "a calculated one from the Materials Project"}, "values": {"conductivity_W_per_m_K": null}, "ground_state": {"method": "r²SCAN", "program": "our DFT code", "energy_above_hull_meV_per_atom": 0, "magnetic_order": "none"}, "notes_on_the_results": {"notes": ["No conductivity was calculated, since the Boltzmann equation needs every phonon to be real.", "There are imaginary modes at 3 of the 5 wavevectors that were calculated. The lowest calculated mode is 38i cm⁻¹ at the zone-boundary point q = (0, 0, 1) ≡ (0, 1, 0). It has 47% of its kinetic energy on Na, 41% on F and 12% on Ga. Na moves furthest. So the crystal would distort at 0 K, unless zero-point motion prevents it. Heat can make such a structure stable, which harmonic phonons can't show."]}, "run_times": {"this_property": ["Our DFT code, r²SCAN single point (22 atoms, 4×4×4 k-mesh): 15 s on 4 vCPUs (Intel Xeon).", "Our DFT code, r²SCAN single point, 92 runs: from 8 s (22 atoms, 4×4×4 k-mesh) to 36 s (44 atoms, 32 k-points) on 16 vCPUs, summing to 33 min.", "Our DFT code, r²SCAN DFPT permittivity and Born charges with their ground state (22 atoms, 45 k-points, further k-points of its own for the field's response): 10 s on 16 vCPUs (Intel Xeon).", "phonopy, phonon spectrum and thermal properties from given force constants (22 atoms): 20 s on 4 vCPUs (Intel Xeon).", "phonopy, phonon density of states from given force constants (22 atoms): 8 s on 4 vCPUs (Intel Xeon).", "Together these used 8.9 vCPU-hours."]}}